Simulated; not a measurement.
{"formula": "Ba2BiSbO6", "space_group": "Pn-3", "property": "electric field gradients and quadrupole couplings", "method": {"name": "r²SCAN", "program": "dft", "known_error": "In our tests on 74 crystals, 83 quadrupole couplings of various elements lay typically 10% from the measured ones, and within 25% four times in five, though small ones can be far off."}, "notes": ["The gradients are for atoms at rest. Vzz is the tensor's principal value of largest size. A coupling is the size of eQVzz/h, for the isotope's tabulated quadrupole moment Q (Stone, IAEA, INDC(NDS)-0833, 2021, and for Bi arXiv:2503.19488). A site's number counts its element's sites in the structure's order. The gradients are calculated with harder PAW data than usual, which can change the gradients at elements other than Bi by about a tenth.", "Spin–orbit coupling is left out, which can move the gradients at and beside Bi and Sb. In our tests it moved some heavy elements' by next to nothing, and Bi's in Bi₂Se₃ by over half.", "The remaining notes are on the crystal's structure and ground state.", "With spin–orbit coupling a gap in r²SCAN is usually too narrow, so it needn't be nearer the real one than the gap without."], "caution": "The crystal's structure or ground state is in some doubt; see the notes after the results.", "values": {"sites": {"Ba1": {"Vzz_1e21_V_per_m2": 0.0}, "Ba2": {"Vzz_1e21_V_per_m2": 8.2, "asymmetry": 0.58, "isotope": "137Ba", "quadrupole_coupling_size_MHz": 46.8, "highest_NQR_line_MHz": 24.7}, "Bi": {"Vzz_1e21_V_per_m2": -0.078, "asymmetry": 0.0, "Vzz_axis": "along ⟨111⟩", "isotope": "209Bi", "quadrupole_coupling_size_MHz": 0.793, "highest_NQR_line_MHz": 0.132}, "Sb": {"Vzz_1e21_V_per_m2": 0.018, "asymmetry": 0.0, "isotope": "121Sb", "quadrupole_coupling_size_MHz": 0.242, "highest_NQR_line_MHz": 0.073}, "O": {"Vzz_1e21_V_per_m2": 9.01, "asymmetry": 0.03, "isotope": "17O", "quadrupole_coupling_size_MHz": 5.58, "highest_NQR_line_MHz": 1.67}}}, "structure": {"origin_choice": 2, "cell": {"a": 8.575}, "sites": [["Ba", "2a", 0.25, 0.25, 0.25], ["Ba", "6d", 0.25, 0.75, 0.75], ["Bi", "4b", 0, 0, 0], ["Sb", "4c", 0.5, 0.5, 0.5], ["O", "24h", 0.0142, 0.5153, 0.7682]], "relaxed_in": "r²SCAN", "starting_structure": "a calculated one from the Materials Project"}, "ground_state": {"method": "r²SCAN", "program": "dft", "energy_above_hull_meV_per_atom": 6, "magnetic_order": "none"}, "notes_on_the_results": {"notes": ["Among the atoms of Bi, Vzz lies along 4 different directions.", "By Löwdin's projections, Bi's p orbital along the axis of Vzz holds 0.52 electrons, and the two across it 0.51 each on average. These counts move charge from anions to cations, so they compare only between sites with like neighbours, and to about 0.03 electron. In our tests an imbalance of under 0.2 electron followed the gradient poorly.", "The remaining notes are on the crystal's structure and ground state.", "The crystal lies 6 meV per atom above another structure of this formula, a measured one (COD 2100574) in space group R-3.", "The ground state's band edges weren't searched for again with spin–orbit coupling, so its gap with that may be too wide.", "Without spin–orbit coupling, a wide gap in r²SCAN of an oxide of Bi is typically within about 10% of the measured edge of absorption."]}, "run_times": {"this_property": ["r²SCAN single point with electric field gradients (40 atoms, 54 k-points, 800 eV cutoff): 3.9 min on 4 vCPUs (Intel Xeon).", "r²SCAN single point (40 atoms, 54 k-points): 83 s on 4 vCPUs (Intel Xeon).", "Together these used 21 vCPU-minutes."]}}